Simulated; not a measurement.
{"formula": "InGaF6", "space_group": "R-3", "property": "band gap", "method": {"name": "HSE06, without phonons or spin–orbit coupling, but for the values that name the coupling", "program": "dft"}, "notes": ["Coordinates of k are in the reciprocal axes of the conventional cell."], "structure": {"cell": {"a": 5.102, "c": 13.812}, "sites": [["In", "3a", 0, 0, 0], ["Ga", "3b", 0, 0, 0.5], ["F", "18f", 0.0191, 0.3793, 0.246]], "relaxed_in": "r²SCAN", "starting_structure": "a calculated one from the Alexandria database"}, "values": {"band_gap_eV": 6.98, "gap_type": "indirect", "valence_top_at": "zone-boundary point k = (0, 0.5, 1)", "conduction_bottom_at": "Γ", "least_direct_gap_eV": 7.07, "least_direct_gap_at": "Γ", "band_gap_with_spin_orbit_eV": 6.98}, "ground_state": {"method": "r²SCAN", "program": "dft", "energy_above_hull_meV_per_atom": 0, "band_gap_eV": 5.53, "magnetic_order": "none"}, "notes_on_the_results": {"notes": ["Spin–orbit coupling doesn't change the gap in r²SCAN on this structure, and so is taken not to change HSE06's."], "on_the_method": {"known_error": "In our tests on 19 halides to which it gave over 6 eV, HSE06 was 2 eV narrower than the measured gap on average."}}, "run_times": {"this_property": ["HSE06 single point with band energies (8 atoms, 4×4×4 k-mesh, bands at 1 k-point): 10 s on 16 vCPUs (AMD EPYC).", "r²SCAN+SOC single point with band energies (8 atoms, 98 k-points, with a search for the band edges over many further k-points): 7 s on 16 vCPUs (AMD EPYC).", "Together these used 4.5 vCPU-minutes.", "Of these, the runs added for a study of the band edges with spin–orbit coupling (methods run: r²SCAN+SOC) used 1.9 vCPU-minutes.", "A calculation may also rest on runs that weren't added for it."]}}